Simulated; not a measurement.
{"film": "amorphous In–Ga–Zn oxide (In:Ga:Zn = 2:1:3)", "defect": "two H in an oxygen vacancy", "method": "Plane-wave PAW DFT in VASP 6.6.1, with the potentials In_d, Ga_d_GW, Zn, O and H, at 450 eV, in a periodic amorphous cell of about 72 metal atoms, made self-consistent at the one k-point (¼, ¼, ¼). Each run begins with a rough one in PBEsol, which in a charged cell gives a BRMIX warning, as it starts from neutral atoms. Every run is a single point at a structure that r²SCAN relaxed in our DFT code, in a cell that a learned potential had quenched. A defect's structure is a minimum from a search about one site. It needn't be the lowest there, nor its charge the stable one. The cell has one defect for about 100 O, and a uniform background cancels any charge. Its O are matched to the perfect film's by the least movement, which also names any vacant site, and a distance from the defect is from the nearest of that site and its H. r²SCAN and LAK are meta-GGAs, and HSE06 is a screened hybrid. A shift is a core electron's binding energy, as XPS sees it, less its element's mean in the perfect cell. An initial-state shift has no hole, and is that of the depth of r²SCAN's 1s level, for the metals too. A shift with the hole comes from the cost in total energy of taking an electron from one atom's O 1s, In 3d, Ga 2p or Zn 2p shell and out of the cell, while the valence electrons relax, without spin, and the atoms and the other core electrons are held. That cost less the 1s level's depth is set against its mean over eight O, or two atoms of that metal, drawn at random from the perfect cell, and the difference is added to the initial-state shift. A defect's cell is aligned with the perfect one on the levels of the half of the atoms that lie furthest from the defect. The atoms described are any hydroxyl's O, the nearest metal to any H on metal and, where electrons are trapped, the nearby metal or pair of metals whose spheres gain most s electrons in r²SCAN. Beside an H, those must also match the metals that hold the electrons in our DFT code. If that leaves no O or no metal, the most changed one is added, which is that within 4 Å whose 1s level the defect moves most, up or down. In, Ga and Zn count as bonded to O within 2.65, 2.35 and 2.5 Å, and to H within 2.45, 2.2 and 2.25, and H to O within 1.3.", "film's_making": "The film is modelled by 7 cubic, periodic and stoichiometric cells of 162 atoms, with no surface and no hydrogen of their own. A learned potential cooled each from a melt, at 10 K/ps from 1,900 to 700 K, at no pressure. 3 more of this film's cells were dropped for beginning to crystallise. r²SCAN relaxed the cells to zero pressure, though a cube keeps a shear stress of about 1 GPa, and aged them: it put a vacancy (neutral, and +2) or a proton at each O, or a hydride beside each metal atom, relaxed, undid that and relaxed again, and kept any form that was over 0.04 eV lower with no O–O or metal–metal bond. A wider search can still find lower ones. A sputtered or ALD film isn't made so, and its structure may differ.", "known_errors": "An initial-state shift can have the wrong sign beside a defect: in our first 450 or so defects, r²SCAN's hole added 0.4 to 1.0 eV at a hydroxyl, and took 0.3 to 1.0 eV from a metal with trapped electrons, 0.2 ± 0.1 from a hydride's metal and 0.1 ± 0.2 from an O beside a vacancy. Beside a charged defect that was alone, with no free carriers, the shifts would be roughly 0.2 eV higher for each positive charge and lower for each negative one, which can be 100% of them, and that isn't added. The few drawn atoms leave the zero of the shifts with a hole unsure by about 0.04 eV, or 8% of a shift of 0.5 eV. In five defects' cells, a cutoff of 600 eV or four k-points moved r²SCAN's shifts by at most 0.01 eV, or 2% of their mean size. Between gases, such shifts were within about 5% of those of PySCF with all electrons, though each metal had only two or three gases. No larger cell was tried, and no second code has repeated a film.", "lab_check": "Against hydroxyls' measured O 1s shifts in eight crystalline hydroxides and oxyhydroxides, r²SCAN's were 14% (0.16 eV) off on average, mostly too small, which passes our bar of 25%. LAK's and HSE06's were 12% off. In amorphous InGaZnO₄, ZnGa₂O₄ and ZnAl₂O₄, seven separations of O 1s from a metal's line, less the same in that metal's own oxide, were 92% (0.23 eV) off in r²SCAN, which misses that bar, though the sources themselves scatter by 0.1 to 0.3 eV. The shifts of metal–metal bonds in GaSe and InSe had the right sign and were 33% too small, but are too few for a test. No shift at a vacancy or a hydride was checked.", "series": "XPS shifts: pairs of H in oxygen vacancies in amorphous In–Ga–Zn oxide (In:Ga:Zn = 2:1:3)", "cell": {"name": "cell 7, site 161", "atoms_with_no_defect": "In24 Ga12 Zn36 O90", "side_Å": 12.76, "film's_density_g/cm³": 6.06}, "charge": "+2", "hydrogen_is": "one H on metal and a hydroxyl", "metals_about_the_vacant_site_in_the_perfect_film": "In2Zn2", "atoms_within_4_Å_of_the_defect_or_described_below,_by_their_numbers_in_this_cell,_xyz_in_Å": "the vacant site: -0.30 -0.20 0.17; H 161: 0.00 0.00 0.00; H 162: -2.07 0.11 -1.92; O 94: -1.62 -0.51 -2.55; O 150: -2.54 1.19 -0.64; In 11: 0.60 0.17 -1.85; In 9: -0.71 1.80 0.47; Zn 43: -2.54 -0.38 -4.33; Zn 63: -3.46 -0.48 0.08; Zn 44: -2.14 -2.45 -2.16; Zn 56: 0.50 -1.89 1.94; O 138: 2.39 1.10 -0.88; O 96: -0.03 2.31 -1.58; O 93: -0.79 1.34 2.46; Zn 61: 2.35 1.07 1.16; O 121: 1.07 -1.83 -1.86; O 117: 2.12 -0.75 2.04; O 75: -2.90 -2.40 -0.36; O 120: -2.82 -0.68 1.93; O 103: -4.55 -0.28 -3.76; O 133: 1.22 2.73 1.04; In 20: -1.87 3.32 -1.83; O 100: 0.48 -3.39 0.78; Zn 36: -3.80 2.08 -4.17; O 97: -5.13 0.67 -0.05; O 113: -2.18 3.18 -3.86; Ga 24: -2.51 0.89 2.91; Zn 60: -1.49 -3.71 0.43; Zn 57: 1.94 -3.13 -0.69; O 137: -2.77 1.18 -5.47; O 111: 1.26 0.62 -3.77; In 0: -4.10 2.51 0.29; In 21: -5.91 0.63 -2.04; In 12: 1.76 3.32 -1.06; O 112: -3.89 -3.23 -2.95; Ga 30: -5.17 -1.99 -3.29; O 98: -5.18 2.36 -3.00", "atoms": [{"line": "O 1s of atom 94", "is": "a hydroxyl's O", "neighbours_(and_how_many_O_each_metal_has)": "Zn at 2.01 Å (4 O), Zn at 2.05 Å (4 O), In at 2.42 Å (5 O); H at 0.997 Å", "from_the_defect_Å": 1.0, "in_the_perfect_film": "Zn at 1.92 Å (4 O), Zn at 1.95 Å (4 O), In at 2.23 Å (6 O), Zn at 2.37 Å (5 O)", "moved_from_there_Å": 0.16, "initial-state_shift_in_r²SCAN_eV": 1.18, "of_which_the_change_from_the_perfect_film_eV": 1.33, "shift_with_the_hole_eV": {"r²SCAN": 1.67, "LAK": 1.81, "HSE06": 1.71}}, {"line": "In 3d of atom 11", "is": "the nearest metal to an H on metal", "neighbours": "O at 2.06, 2.07, 2.24, 2.25 and 2.42 Å; H at 1.95 Å; nearest metal In at 3.12 Å", "from_the_defect_Å": 1.95, "in_the_perfect_film": "O at 2.09, 2.12, 2.17, 2.23, 2.26 and 2.35 Å; nearest metal In at 3.21 Å", "moved_from_there_Å": 0.22, "initial-state_shift_in_r²SCAN_eV": 0.24, "of_which_the_change_from_the_perfect_film_eV": 0.55, "shift_with_the_hole_eV": {"r²SCAN": 0.13, "LAK": 0.13, "HSE06": 0.16}}], "other_atoms_within_4_Å": {"columns": "the atom (and its neighbours), its distance from the defect in Å, its initial-state shift in r²SCAN, and the change in that from the perfect film, in eV", "rows": ["O 150 (In3Zn) 1.74 -0.03 0.14", "In 9 (5 O and 1 H, was 6 O) 1.99 0.01 0.37", "Zn 43 (4 O) 2.51 0.24 0.04", "Zn 63 (4 O, was 5 O) 2.51 0.51 0.49", "Zn 44 (4 O) 2.57 0.66 0.44", "Zn 56 (3 O, was 4 O) 2.57 1.15 0.83", "O 138 (In2GaZn) 2.78 0.32 0.24", "O 96 (In4) 2.80 0.39 0.23", "O 93 (In2Ga) 2.80 -0.03 0.17", "Zn 61 (4 O) 2.83 0.38 0.16", "O 121 (InGaZn) 2.83 -0.09 0.25", "O 117 (InGaZn2) 3.03 1.17 0.39", "O 75 (Zn4) 3.07 0.74 0.28", "O 120 (Ga2Zn) 3.11 0.41 0.23", "O 103 (InGaZn2, was InGaZn3) 3.12 0.60 0.10", "O 133 (In3Zn) 3.17 -0.01 0.05", "In 20 (6 O) 3.21 0.31 0.23", "O 100 (Zn4) 3.35 0.81 0.47", "Zn 36 (3 O, was 4 O) 3.46 0.95 0.09", "O 97 (In3Zn, was In3) 3.62 0.25 0.77", "O 113 (In2Zn2) 3.63 0.01 0.05", "Ga 24 (4 O) 3.68 -0.09 0.01", "Zn 60 (4 O) 3.72 0.23 0.31", "Zn 57 (4 O) 3.75 0.11 0.12", "O 137 (Zn4) 3.78 0.32 0.02", "O 111 (InGaZn) 3.84 0.19 0.13", "In 0 (6 O, was 5 O) 3.84 0.32 0.38", "In 21 (6 O) 3.88 0.35 0.18", "In 12 (6 O) 3.91 0.38 0.08", "O 112 (InGaZn2) 3.94 0.59 0.01", "Ga 30 (4 O) 3.99 0.28 -0.02", "O 98 (InGaZn) 3.99 0.28 0.06"]}, "initial-state_shifts_in_r²SCAN_of_the_cell's_88_O_other_than_a_hydroxyl's": {"mean_change_from_the_perfect_film_of_the_17_within_4_Å_eV": 0.21, "greatest_eV": {"here": 1.17, "at_the_same_sites_in_the_perfect_film": 0.88}, "number_over_+0.8_eV": {"here": 3, "at_the_same_sites_in_the_perfect_film": 1}}, "rough_addition_to_the_shifts_beside_the_defect_if_it_were_alone,_with_no_background_or_free_carriers,_as_a_point_charge_in_the_film's_calculated_static_permittivity_eV": 0.36, "mean_seconds_for_one_hole_on_16_vCPUs,_with_the_last_two_starting_from_r²SCAN's_orbitals": {"the start in PBEsol": 162, "r²SCAN": 297, "LAK": 400, "HSE06": 1850}, "run_times": ["r²SCAN ground state, with core levels and field gradients, in VASP, 2 runs (162 to 163 atoms): 465 to 684 s each on 16 vCPUs (AMD EPYC, Intel Xeon).", "single points with a core hole in r²SCAN, then LAK, then HSE06, in VASP, 2 runs (163 atoms): 2,709 s each on 16 vCPUs (Intel Xeon).", "LAK ground state, with core levels and field gradients, in VASP (163 atoms): 724 s on 16 vCPUs (AMD EPYC).", "HSE06 ground state, with core levels and field gradients, in VASP (163 atoms): 3,665 s on 16 vCPUs (AMD EPYC)."]}